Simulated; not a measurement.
{"property": "migration barrier of a dopant or an impurity", "host": "SiO2", "host_structure": "α-quartz", "guest": "Ag", "defect": "interstitial Ag", "charge": 0, "unpaired_electrons": 1, "choice_of_charge": "A rough first look in r²SCAN tried the charges +2, +1 and 0. This one was taken as the lowest of those over part of the gap. It needn't be the stable one at a given Fermi level.", "definition": "The highest point of the lowest path that was found on which the guest can travel without end in at least one direction, counted from the defect's lowest form (a form is a relaxed local minimum), at a fixed charge and spin. As for diffusion in equilibrium, the path needn't pass through that form, though a guest that starts there has to get out of it first. The guest may take a host atom's site while that atom stays beside it (within 3.3 Å for the lowest form, unless the path has a lower one, and about 4.7 Å on the way, or 0.3 Å more in the larger cell). It leaves out the energy to form the defect, and any trapping at others.", "method": "Plane-wave PAW DFT in our DFT code, on the host's r²SCAN lattice, with the supercell fixed and all atoms free. Forms were relaxed from many starts and joined by climbing-image elastic bands, in r²SCAN at 420 eV, in 72 sites with one mean-value k-point. The search then went on from its low forms and hops in 243 sites with the Γ point. In all it took 76 relaxations and 39 bands in r²SCAN. r²SCAN's barrier is from single points on the deciding structures, at 520 eV with one mean-value k-point. HSE06's adds to each of those the change from r²SCAN to HSE06 in the 72-site cell, where both relaxed the forms and the bands. HSE06 had no search of its own. The number of unpaired electrons was held, and a path on which it changes could be lower. There is no zero-point, thermal, spin–orbit or added dispersion term.", "known_errors": "Against measured barriers of interstitials, r²SCAN missed 13 in covalent semiconductors, mostly silicon, by 0.11 eV on average (at worst 0.75 too low); 5 of H, Li and He in TiO₂, SnO₂ and In₂O₃ by 0.42 eV on average (at worst 1.15 too low); and 10 loosely measured ones, most in nitrides, by 0.43 eV on average (at worst 1.15 too low). HSE06 did about as well. None was of a halogen or in HfO₂, ZrO₂ or Al₂O₃, and a measured barrier can include trapping or be along a harder direction. The search can miss a lower form or path. A second one, with other random starts and twice the effort, moved 3 of 97 barriers by over 0.1 eV. VASP, on the same structures, came within 0.02 eV of 18 r²SCAN barriers of closed-shell defects in hosts with a gap, on average, and 0.11 at worst.", "doubts": ["Some of these results are doubtful; see the notes after them."], "migration_barrier_eV": {"r2SCAN": 0.09, "HSE06": null}, "r2SCAN_barrier_is_for_travel": "along [0 0 1]", "why_null": {"HSE06": "In the smaller cell the highest point of its hop was an end that had to be held in place, so HSE06's change wasn't taken at a saddle."}, "directions": {"about": "These are r²SCAN's as relaxed, and those by extent count from form A. Directions and planes are in the conventional cell, and stand for their equivalents, which together may span more dimensions than one path does. All but the lowest had a lighter search, and so are upper bounds.", "r2SCAN_barriers_by_extent_of_travel_eV": {"along [0 0 1]": 0.09, "in all three dimensions": 0.88}}, "path": {"about": "Structures and energies here are r²SCAN's as relaxed, before the final single points, and energies count from form A. A letter stands for all of a form's copies by symmetry, and a hop may be taken either way. Up to five of the lowest forms are listed, with those on the path. Other atoms than those named may lie well off their sites.", "forms": {"A": {"r2SCAN_energy_eV": 0.0, "is": "Ag between the sites. Nearest to the guest are 4 O at 2.34 to 2.55 Å, 1 Si at 2.43 Å and 1 Si at 2.90 Å."}, "B": {"r2SCAN_energy_eV": 0.09, "is": "Ag between the sites. Nearest to the guest are 2 O at 2.38 to 2.39 Å, 2 O at 2.67 Å, 2 Si at 2.69 to 2.71 Å and 4 O at 2.96 to 2.97 Å."}, "C": {"r2SCAN_energy_eV": 0.12, "is": "Ag between the sites. Nearest to the guest are 4 O at 2.39 to 2.55 Å, 1 Si at 2.41 Å, 1 Si at 2.95 Å and 1 O at 2.99 Å."}, "D": {"r2SCAN_energy_eV": 0.22, "is": "Ag between the sites. Nearest to the guest are 6 O at 2.44 to 2.90 Å and 2 Si at 2.61 to 2.68 Å."}}, "hops": [{"hop": 1, "between": ["A", "A"], "largest_moves": "Ag by 1.8 Å", "r2SCAN_energies_along_it_eV": [0.0, 0.02, 0.06, 0.09, 0.04, 0.0], "is_the_highest": true, "its_moments_or_occupations_change_on_the_way": true}], "a_sequence_of_hops_that_repeats": [1], "at_the_highest_saddle": "Nearest to the guest are 2 O at 2.38 Å, 2 O at 2.67 Å, 2 Si at 2.70 Å and 4 O at 2.96 to 2.97 Å."}, "r2SCAN_as_relaxed_by_sites_in_the_supercell_eV": {"72": 0.14, "243": 0.09, "72, for the larger cell's form and saddle": 0.14}, "structures": {"about": "The cells are the host's r²SCAN ones. The atoms are those within 4.5 Å of the guest, in Å from it, as r²SCAN relaxed them. The saddle needn't lie beside the lowest form.", "space_group": "P3_221 (154)", "conventional_cell_ang": [[4.921, 0.0, 0.0], [-2.46, 4.262, 0.0], [0.0, 0.0, 5.416]], "supercell_ang": [[-7.381, 12.785, 0.0], [-7.381, -12.785, 0.0], [0.0, 8.523, 16.249]], "lowest_form": ["Ag 0.00 0.00 0.00", "O 0.01 2.25 -0.64", "O -1.96 1.10 0.66", "Si 1.21 -2.11 0.01", "O 0.28 -2.08 -1.45", "O 1.64 -1.29 1.47", "Si -1.46 2.51 0.01", "Si 2.33 0.09 1.92", "Si -1.26 -1.98 -1.90", "O -1.70 -0.52 -2.47", "O 1.28 1.20 2.49", "O 3.15 0.78 0.69", "Si 1.14 2.55 -1.79", "O -2.27 -2.34 -0.67", "Si -2.80 0.28 1.81", "O 1.18 1.35 -2.87", "O -1.77 -0.35 2.88", "O 2.69 -2.35 -0.63", "O 0.68 -3.51 0.65", "O 2.56 2.70 -1.06", "O -3.63 -0.88 1.08", "O 3.07 -0.40 -2.41", "O -1.20 -2.87 2.43", "O -2.42 2.95 -1.17", "O -1.36 3.57 1.19", "Si 2.12 0.22 -3.55", "Si -1.27 -1.74 3.57", "Si 3.62 2.19 0.06", "Si -3.72 -2.05 -0.04", "Si 3.64 -1.79 -1.80", "Si -0.28 -4.05 1.82", "Si -2.67 0.16 -3.58", "Si 1.19 2.38 3.59", "O 1.19 -0.91 -4.23"], "highest_saddle": ["Ag 0.00 0.00 0.00", "O 2.32 0.52 -0.06", "O -1.61 -1.75 0.07", "O -1.51 -0.12 -2.20", "O 0.86 1.25 2.20", "Si -2.40 -0.77 -0.98", "Si 1.86 1.69 0.98", "O 1.87 -1.75 -1.47", "O 0.58 -2.50 1.47", "O -0.71 2.40 -1.59", "O -1.72 1.81 1.60", "Si -0.82 1.26 -2.74", "Si -0.68 1.34 2.75", "Si 2.97 -0.71 -0.89", "Si -0.88 -2.93 0.89", "O 1.28 2.96 0.18", "O -3.20 0.37 -0.17", "O 0.65 0.97 -3.34", "O -1.17 -0.08 3.35", "Si 0.26 3.52 -0.95", "Si -3.18 1.53 0.96", "O -0.74 -4.14 -0.15", "O 3.95 -1.43 0.15", "O -3.45 -1.76 -1.70", "O 3.25 2.10 1.71", "Si 1.72 -2.88 -2.63", "Si 1.63 -2.93 2.64", "O 3.78 -0.13 -2.15", "O -1.78 -3.34 2.16"]}, "notes_on_the_results": {"doubts": ["The lowest form's or the saddle's largest moves, in the smaller cell and then in HSE06, add up to over 0.8 Å, so HSE06's value is less sure."]}, "warnings_in_any_run_including_those_set_aside": {"cutoff_below_recommended": "The cutoff of 420 eV is below the recommended 500 eV.", "lost_moment": "An atom or the cell lost its initial magnetic moment.", "changed_spin": "The magnetic moment of an atom or the cell changed by 0.1 Bohr magnetons between two SCF runs.", "changed_orbitals": "An atom's p, d or f electrons moved to other orbitals or atoms between two SCF runs.", "neb_electronic_states": "The barrier may be based on energies from two different electronic states.", "barrier_in_doubt": "The path is highest at an end point, so it has no barrier, to the accuracy of force_tolerance.", "neb_end_point": "The first end point has a residual force of 1.29 eV/Å, so the barrier from this end point is underestimated."}, "run_times": ["a first look at one charge, with several r²SCAN relaxations side by side, in our DFT code (73 atoms): 333 s on 16 vCPUs (AMD EPYC).", "a stretch of the search, which is many r²SCAN relaxations and elastic bands, in our DFT code, 3 runs (73 to 244 atoms): 1,248 to 6,142 s each on 16 vCPUs (AMD EPYC).", "r²SCAN single point, in our DFT code, 2 runs (73 atoms): 13 s each on 16 vCPUs (AMD EPYC).", "r²SCAN single point, at the higher cutoff and on the finer mesh, in our DFT code, 5 runs (244 atoms): 80 to 103 s each on 16 vCPUs (AMD EPYC).", "relaxations in r²SCAN and then in HSE06, in our DFT code, 3 runs (73 atoms): 80 to 127 s each on 16 vCPUs (AMD EPYC).", "elastic bands in r²SCAN and then in HSE06, with their ends' relaxations, in our DFT code, 2 runs (73 atoms): 624 to 684 s each on 16 vCPUs (AMD EPYC).", "HSE06 single point, in our DFT code (73 atoms): 57 s on 16 vCPUs (AMD EPYC)."]}